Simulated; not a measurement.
{"material": "amorphous Al₄₇Si₃₃Hf₂₀ oxide", "nominal_atomic_percent": {"Al": 17.0, "Hf": 7.23, "O": 63.83, "Si": 11.93}, "how_its_cells_were_made": "The learned potential PET-MAD-S 1.6 cooled 6 melts of about 100 atoms (starting temperature 3600 to 4400 K) at 80 to 97 K/ps, with its pressure corrected to DFT's, to 45% of their starting temperature, and then to 300 K in a few ps. VASP, in r²SCAN+rVV10 without spin, then relaxed each glass's atoms and volume at 0 K. Springs kept the hot anions from pairing. So fast a quench leaves more disorder than a real glass has, and the composition may really crystallise or unmix.", "cell": "Number 3 of 6. One cell's values scatter about the glass's.", "atoms_in_the_cell": {"Al": 16, "Hf": 7, "O": 62, "Si": 12}, "structure": {"method": "A learned potential's quench, last relaxed in r²SCAN+rVV10 by our DFT code.", "cubic_cell_side_angstrom": 10.66, "positions_angstrom": {"Al": [[6.56, 6.23, 7.49], [3.11, 6.74, 3.58], [4.16, 4.66, 2.02], [10.18, 3.33, 7.51], [4.08, 6.22, 9.65], [7.63, 3.98, 5.48], [7.71, 2.13, 9.39], [2.01, 0.66, 10.07], [5.92, 9.92, 8.93], [8.01, 10.42, 10.61], [6.29, 3.01, 3.03], [0.98, 1.26, 2.28], [6.29, 6.29, 2.76], [2.84, 9.5, 1.97], [3.77, 5.71, 6.42], [1.57, 6.39, 1.34]], "Hf": [[10.04, 2.86, 0.26], [2.06, 8.37, 9.55], [8.75, 7.49, 4.24], [9.41, 7.79, 9.39], [6.6, 5.02, 10.65], [1.43, 7.77, 6.48], [2.3, 3.85, 9.03]], "O": [[2.26, 6.5, 10.33], [4.67, 5.86, 3.33], [1.08, 9.62, 6.07], [8.47, 5.63, 5.28], [2.54, 5.33, 2.35], [6.57, 7.49, 4.08], [2.87, 8.01, 7.78], [2.22, 7.8, 2.33], [8.31, 6.83, 7.7], [8.61, 1.44, 0.12], [0.17, 8.27, 0.32], [6.1, 3.07, 4.87], [7.74, 0.52, 6.55], [10.61, 5.82, 1.59], [2.47, 6.39, 5.37], [8.82, 9.71, 1.35], [4.33, 10.44, 8.49], [10.43, 1.04, 6.83], [4.39, 4.9, 0.21], [8.62, 4.23, 0.89], [3.89, 8.18, 4.36], [3.01, 0.53, 2.5], [10.19, 5.05, 7.37], [8.34, 8.91, 5.54], [2.54, 0.94, 6.87], [8.14, 6.24, 2.61], [8.91, 9.56, 9.33], [6.0, 6.99, 1.15], [6.71, 8.95, 7.73], [0.83, 4.09, 10.21], [5.81, 9.54, 5.48], [1.23, 10.44, 8.71], [6.19, 4.52, 2.03], [8.18, 3.49, 3.78], [8.9, 2.87, 6.27], [5.86, 6.16, 9.09], [4.56, 9.11, 1.84], [1.26, 3.18, 7.63], [3.98, 1.66, 4.76], [10.24, 7.14, 5.76], [3.89, 4.14, 5.77], [10.06, 8.15, 2.99], [4.39, 2.92, 2.59], [1.05, 1.6, 0.5], [4.26, 7.97, 10.09], [6.9, 0.64, 9.23], [5.24, 6.88, 6.3], [6.8, 4.64, 6.87], [9.99, 2.11, 2.26], [6.4, 9.32, 10.57], [0.75, 10.16, 2.2], [0.42, 7.68, 8.32], [3.09, 1.9, 9.26], [1.78, 2.44, 3.32], [7.22, 1.61, 2.53], [3.41, 5.38, 8.17], [6.63, 3.42, 9.68], [9.31, 2.83, 8.94], [8.44, 6.48, 10.66], [2.53, 9.87, 0.2], [4.86, 2.1, 7.17], [9.17, 1.03, 4.39]], "Si": [[3.78, 1.14, 7.89], [8.65, 2.03, 3.18], [9.05, 1.25, 5.97], [3.29, 1.89, 3.32], [7.18, 9.65, 6.36], [5.3, 8.37, 0.66], [9.07, 5.74, 1.35], [4.7, 2.79, 5.69], [1.14, 0.18, 7.11], [10.26, 9.11, 1.7], [9.32, 6.1, 6.61], [5.32, 8.07, 5.03]]}}, "density": {"method": "The volume that VASP's r²SCAN+rVV10 gave after the learned potential's quench.", "known_error": "It was 4% from the measured density (root mean square) in 45 oxide glasses and dense films.", "g_per_cm3": 4.13}, "thermal_conductivity": {"method": "Calculated by the harmonic theory of Allen and Feldman, in r²SCAN+rVV10 without spin, by our plane-wave PAW DFT code. That relaxed the cell's atoms again at its volume, to 0.003 eV/Å, and found its force constants by perturbation theory, at 500 eV and Γ. They were interpolated to 4×4×4 wavevectors, with the long-ranged forces of the Born charges. A mode's diffusivity sums its couplings to the others by the heat flux, and we gave that sum's delta function a Gaussian's standard deviation of 1.5 meV, which is four spacings of the lower half of the modes. The modes have Bose–Einstein statistics, and the structure is frozen at every temperature. Anharmonicity, the long free paths of sound waves, any electrons' heat and a film's interfaces are left out.", "known_error": "It usually reads low, and it failed its check on films. For about 55 bulk oxide glasses at room temperature, it gave a median 0.8 of the measured value, and 0.65 to 1.1 for eight in ten. About a quarter of those were measured as diffusivities, which we multiplied by our own heat capacities. For 19 oxide and nitride films the median was 0.8 too, but that range was 0.5 to 1.6, and it predicted the changes between one laboratory's films no better than assuming none. In–Zn and In–Ga–Zn oxides read 0.45 to 0.75, and no oxide of Hf or Zr could be checked. Other temperatures are nearly unchecked, and the cold values can be much lower still, as Si₃N₄'s was at 100 K.", "at_300_k_w_per_m_k": 0.814, "along_x_y_and_z_at_300_k_w_per_m_k": [0.851, 0.774, 0.818], "by_temperature_w_per_m_k": {"100 K": 0.357, "150 K": 0.524, "200 K": 0.65, "250 K": 0.744, "300 K": 0.814, "400 K": 0.909, "500 K": 0.965, "600 K": 1.0}}, "dielectric_response": {"method": "Perturbation theory in r²SCAN+rVV10 by our DFT code, on a shifted 2×2×2 mesh, with the ions' part from the harmonic modes at Γ. One soft mode can dominate that part in a cell.", "known_error": "These weren't themselves checked against measurements. In 356 oxide cells both constants were a median 2% above those of a method in VASP, whose static constant erred by about 25% against measured oxides. That one was 1.6 to 1.8 times too high for five of nine films with much La or Zr, and only 0.4 to 0.6 of the four highest measured constants, those of Nb₂O₅, SrTa₂O₆, LaLuO₃ and a bismuth borate.", "electronic_dielectric_constant": 2.82, "static_dielectric_constant": 7.51, "mean_born_charges_e": {"Al": 2.82, "Hf": 4.27, "O": -1.84, "Si": 3.23}}, "run_times": ["r²SCAN+rVV10 relaxation, perturbation theory with a field and Allen–Feldman sums in our DFT code (97 atoms): 437 s on 16 vCPUs (AMD EPYC)."]}